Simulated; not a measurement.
{"formula": "KClO3", "space_group": "P2_1/m", "property": "relaxed structure and ground state", "method": {"name": "RPBE", "program": "dft", "in_general": "The crystal is relaxed with density functional theory in a plane-wave PAW code, using RPBE, a GGA functional, with spin. DFT starts from a learned potential's guess (PET-MAD or PET-OMat) where that lies near the starting structure, and from the starting structure too where the guess goes far. A few collinear magnetic orders are tried wherever a moment survives, and the relaxation keeps the starting symmetry unless such an order lowers it. All this is at 0 K, for perfectly ordered crystals, without zero-point energy, spin–orbit coupling, a Hubbard U or long-range dispersion forces."}, "structure": {"cell": {"a": 4.939, "b": 5.92, "c": 7.841, "beta": 111.91}, "sites": [["K", "2e", 0.1308, 0.25, 0.2945], ["Cl", "2e", 0.4539, 0.25, 0.809], ["O", "2e", 0.7844, 0.25, 0.8876], ["O", "4f", 0.356, 0.0435, 0.6857]], "relaxed_in": "RPBE", "starting_structure": "a measured one from the Crystallography Open Database", "before_relaxation": {"space_group": "P2_1/m", "cell": {"a": 4.63, "b": 5.568, "c": 6.968, "beta": 108.37}, "sites": [["K", "2e", 0.1469, 0.25, 0.2914], ["Cl", "2e", 0.4465, 0.25, 0.8255], ["O", "2e", 0.7844, 0.25, 0.8835], ["O", "4f", 0.3399, 0.0361, 0.6943]]}}, "values": {"volume_Å3_per_atom": 21.27, "density_g_per_cm3": 1.91, "formation_energy_eV_per_atom": -0.615, "band_gap_eV": 5.53, "least_direct_gap_eV": 5.54, "magnetic_order": "none"}, "measured": ["Measured at an unlisted temperature: a = 4.630 Å, b = 5.568 Å, c = 6.968 Å and β = 108.37° (Acta Crystallographica B 37, 913, 1981; COD 2106873). The relaxed volume is 24.8% larger. In the measured cell, the relaxed fractional coordinates put every atom within 0.13 Å of its measured place. One Cl atom's 3 nearest O in the measured crystal lie at a mean of 1.49 Å, and in the relaxed one the same atoms lie at a mean of 1.52 Å. Either the calculation or the measurement may be at fault, since published coordinates are often much less sure than the cell."], "notes_on_the_results": {"notes": ["Relaxed KClO₃: space group P2_1/m, 10 atoms in the primitive cell, 21.27 Å³ per atom, 1.91 g/cm³", "Neighbours: K has 9 O at 3.01 to 3.38 Å. Cl has 3 O (1 at 1.51 and 2 at 1.52 Å). O1 has 1 Cl at 1.51 Å and 3 K (1 at 3.01 and 2 at 3.38 Å). O2 has 1 Cl at 1.52 Å and 3 K (1 at 3.02, 1 at 3.03 and 1 at 3.10 Å). The shortest K–Cl distance is 3.74 Å.", "Formation energy: −0.615 eV per atom, from bcc K (space group Im-3m), Cl₂ molecules and O₂ molecules.", "Magnetism: no moments survive from a start with parallel spins.", "Band gap (RPBE): 5.53 eV, indirect, from the zone-boundary point k = (0.5, 0, −0.5) to a point near k = (0.5, 0.35, −0.5). The least direct gap is 5.54 eV, at a point near k = (0.5, 0.3, −0.5). Here k is in the reciprocal axes of the conventional cell."]}, "run_times": {"this_calculation": ["RPBE single point, 2 runs (10 atoms): 6 s (48 k-points, spin-polarised) and 10 s (200 k-points) on 4 vCPUs (AMD EPYC).", "RPBE relaxation, 2 runs (10 atoms): 5 s (54 k-points, 2 steps) and 13 s (48 k-points, 11 steps) on 4 vCPUs (AMD EPYC).", "RPBE single point with band energies, 2 runs (10 atoms, 54 k-points): 5 s (bands at 27 k-points) and 8 s (bands at 100 k-points) on 4 vCPUs (AMD EPYC).", "Together these used 3.1 vCPU-minutes."]}}